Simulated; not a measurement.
{"formula": "Cu3B7O13Cl", "space_group": "F-43c", "property": "core-level shift in X-ray photoemission", "of": {"line": "O 1s", "reference": "IrO₂, in space group 136"}, "method": {"name": "r²SCAN without spin–orbit coupling, with a core electron taken out of one atom in a supercell of 48 atoms, and the valence electrons relaxed (ΔSCF). Our own script subtracts the reference crystal's result", "program": "VASP 6.6.1, with our DFT code and pydefect 0.10.1 for a charged supercell's images", "known_error": "Our only tests on magnets were ten lines of Fe, Co, Ni, NiO, Co₃Sn₂S₂, CuBi₂O₄ and VN (to which r²SCAN gives moments), of which divalent Cu's lay 1.5 eV below the measured one, and the others from 0.7 below to 0.4 above, while in ionic oxides without moments most lines were about 1 eV too high."}, "notes": ["The spins were started in the crystal's antiferromagnetic order. The reference, IrO₂, is calculated with no moments allowed, so any shift includes what the moments themselves do.", "The hole leaves the supercell charged. The screening part includes a correction of +0.72 eV for its periodic images, with the electrons' permittivity of 3.8 that our DFT code gives in PBEsol+U.", "Counted from the valence band's top, as the known error's measurements of such crystals are too, a shift tells as much of that top as of the atom's charge. Counted from the Fermi level, as most spectra are, the line would lie higher by up to that top's real distance from the conduction band. The top is r²SCAN's, whose error differs between kinds of state, so a small shift between two crystals with unlike tops may be the functional's.", "The sites of O are numbered as the structure lists them, and a value without a site is the mean over its atoms.", "A positive shift is a higher binding energy than the reference's. The initial-state part is from the level's depth in the ground state, and the screening part is positive where the hole is screened less well than in the reference. Satellites, vibrations and surfaces are left out.", "The level's depth is from the crystal's own cell, and the screening part from two runs of the supercell with the same settings, with the hole and without. There the hole's atom is a species of its own, and the others may have softer PAW files.", "The reference was calculated at its measured structure.", "The remaining notes are on the crystal's structure and ground state.", "r²SCAN can choose the wrong magnetic order, or give one to a crystal that really has none."], "caution": "The crystal's structure or ground state is in some doubt; see the notes after the results.", "values": {"binding_energy_from_the_valence_band_top_eV": 530.51, "binding_energy_shift_eV": 0.51, "initial_state_part_eV": -2.07, "screening_part_eV": 2.57, "binding_energy_from_the_valence_band_top_by_site_eV": {"O1": 530.9, "O2": 530.47}, "binding_energy_shift_by_site_eV": {"O1": 0.9, "O2": 0.47}, "initial_state_part_by_site_eV": {"O1": -1.22, "O2": -2.14}, "screening_part_by_site_eV": {"O1": 2.12, "O2": 2.61}, "counted_from": "the valence band's top", "reference_counted_from": "the Fermi level"}, "structure": {"cell": {"a": 11.924}, "sites": [["Cu", "24c", 0, 0.25, 0.25], ["B", "24d", 0.25, 0, 0], ["B", "32e", 0.0812, 0.0812, 0.0812], ["O", "8a", 0, 0, 0], ["O", "96h", 0.0172, 0.0995, 0.1804], ["Cl", "8b", 0.25, 0.25, 0.25]], "relaxed_in": "r²SCAN", "starting_structure": "a calculated one from the Materials Cloud three-dimensional crystals database, as copied in the data set Massive Atomic Diversity"}, "ground_state": {"method": "r²SCAN", "program": "our DFT code", "energy_above_hull_meV_per_atom": 0, "magnetic_order": "antiferromagnetic"}, "notes_on_the_results": {"notes": ["The remaining notes are on the crystal's structure and ground state.", "Without a U, the gap in r²SCAN of a compound with moments on an open d shell can be several times too narrow."]}, "run_times": {"this_property": ["Our DFT code, PBEsol+U DFPT permittivity and Born charges with their ground state (48 atoms, 4×4×4 k-mesh, further k-points of its own for the field's response, spin-polarised): 97 s on 16 vCPUs (AMD EPYC).", "pydefect, image-charge correction: 2 s on 4 vCPUs (AMD EPYC).", "Its runs, timed or not, include those on its reference."]}}